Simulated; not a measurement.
{"formula": "MgZnTe2", "space_group": "R3m", "property": "infrared spectrum", "method": {"name": "r²SCAN+rVV10, from the harmonic vibrations at Γ and the Born charges, with the response to a field in r²SCAN", "program": "dft", "known_error": "In our tests of r²SCAN on 200 measured infrared and Raman lines of 41 crystals, half of the frequencies were within 1.6% and nine in ten within 7%, soft ones worst, but no intensity was compared with a measurement."}, "notes": ["By symmetry, the optical modes are 3A1 + 3E, seen in both Raman and infrared spectra.", "Only a few kinds of bond are examined in naming a mode's motion, so it may also stretch others.", "The lines are at their harmonic, transverse frequencies. Stability away from Γ wasn't calculated. Intensities are areas, averaged over directions and for a mole of the formula as it's written. A relative one has the largest as 100. Brackets give the direction of the field that is absorbed. Only the main shares of the kinetic energy are given.", "The values leave out spin–orbit coupling.", "The remaining notes are on the crystal's structure and ground state.", "The gap in r²SCAN+rVV10 is typically 20 to 30% too narrow, by our tests.", "With spin–orbit coupling a gap in r²SCAN+rVV10 is usually too narrow, so it needn't be nearer the real one than the gap without."], "caution": "The crystal's structure or ground state is in some doubt; see the notes after the results.", "values": {"infrared_active_lines": 6, "strongest_line_cm-1": 260, "its_intensity_km_per_mol": 316, "total_intensity_km_per_mol": 812, "highest_polar_longitudinal_frequency_cm-1": 296, "lines": [{"frequency_cm-1": 40, "symmetry": "E (⊥ c)", "relative_intensity": 0, "raman_active": true, "kinetic_energy": "Te 74%, Zn 17%"}, {"frequency_cm-1": 130, "symmetry": "A1 (∥ c)", "relative_intensity": 0, "raman_active": true, "kinetic_energy": "Te 92%"}, {"frequency_cm-1": 160, "symmetry": "E (⊥ c)", "relative_intensity": 65, "raman_active": true, "kinetic_energy": "Zn 64%, Te 36%", "motion": "stretches Zn–Te"}, {"frequency_cm-1": 175, "symmetry": "A1 (∥ c)", "relative_intensity": 30, "raman_active": true, "kinetic_energy": "Zn 73%, Te 27%", "motion": "stretches Zn–Te"}, {"frequency_cm-1": 260, "symmetry": "E (⊥ c)", "relative_intensity": 100, "raman_active": true, "kinetic_energy": "Mg 84%, Te 16%", "motion": "stretches Mg–Te"}, {"frequency_cm-1": 270, "symmetry": "A1 (∥ c)", "relative_intensity": 62, "raman_active": true, "kinetic_energy": "Mg 92%", "motion": "stretches Mg–Te"}]}, "structure": {"cell": {"a": 4.413, "c": 21.85}, "sites": [["Mg", "3a", 0, 0, 0], ["Zn", "3a", 0, 0, 0.4994], ["Te", "3a", 0, 0, 0.1277], ["Te", "3a", 0, 0, 0.6202]], "relaxed_in": "r²SCAN+rVV10", "starting_structure": "a calculated one from the Alexandria database"}, "ground_state": {"method": "r²SCAN+rVV10", "program": "dft", "energy_above_hull_meV_per_atom": 24, "magnetic_order": "none"}, "notes_on_the_results": {"notes": ["The Born charges, as means over directions and each element's atoms, are 1.90 for Mg, 2.07 for Zn and −1.98 for Te.", "The remaining notes are on the crystal's structure and ground state.", "Another structure of this formula, one from Alexandria in space group I-42d, lies 9 meV per atom below the crystal."]}, "run_times": {"this_property": ["r²SCAN+rVV10 finite-difference Γ-point phonons with their ground state (4 atoms, 108 k-points): 39 s on 4 vCPUs (AMD EPYC).", "r²SCAN DFPT permittivity and Born charges with their ground state (4 atoms, 108 k-points, 500-point k-mesh for the density and further k-points of its own for the field's response): 87 s on 4 vCPUs (AMD EPYC).", "Together these used 8.4 vCPU-minutes."]}}